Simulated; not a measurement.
{"formula": "Sr3Al2P4", "space_group": "C2/c", "property": "point defect", "of": {"defect": "La on Sr's site", "site": ["Sr", "4e", 0, 0.0983, 0.25]}, "method": {"name": "HSE06 supercell at one k-point, with the atoms held where r²SCAN left them after a search in PBEsol, and corrected for its size", "program": "VASP 6.6.1, with our DFT code for the band gap and the permittivities, and pydefect 0.10.1 for the correction", "known_error": "Twenty donors' levels were 0.13 eV from measured ones on average, but the eight deeper than 0.1 eV were 0.3 off and the worst 1.2."}, "notes": ["Only the nearest neighbours are listed, so longer bonds may be left out.", "The remaining notes are on the crystal's structure and ground state.", "The gap in r²SCAN is typically 20 to 30% too narrow, by our tests."], "caution": "Some of these results are doubtful; see the notes after them.", "values": {"host_band_gap_eV": 1.98, "stable_charges": null, "transition_levels": [{"charges": "+1/0", "above_valence_band_eV": null, "below_conduction_band_eV": null}]}, "structure": {"cell": {"a": 13.199, "b": 10.184, "c": 6.682, "beta": 91.21}, "sites": [["Sr", "4e", 0, 0.0983, 0.25], ["Sr", "8f", 0.1226, 0.3692, 0.5427], ["Al", "8f", 0.2051, 0.1231, 0.9197], ["P", "8f", 0.1186, 0.3225, 0.0237], ["P", "8f", 0.1608, 0.0789, 0.5789]], "relaxed_in": "r²SCAN", "starting_structure": "a calculated one from the Materials Project"}, "ground_state": {"method": "r²SCAN", "program": "our DFT code", "energy_above_hull_meV_per_atom": 0, "magnetic_order": "none"}, "notes_on_the_results": {"notes": ["Charges from +1 to −3 were calculated, in a supercell of 54 atoms whose images lie 10.2 Å apart. There, at one mean-value k-point, away from Γ, VASP relaxed 19 defect structures with PBEsol, and then, with r²SCAN, the best at each charge that the defect held. A relaxation stops, often at its first step in the second functional, once it is predicted to gain under 4 meV more in the first or 8 meV in the second, and that gain is counted. One that runs out of steps may have up to 50 meV left. The size correction (after Kumagai and Oba) uses a static permittivity of 13.3 to 17.2 by axis. Of two sites it is on the one that is lowest at a charge of +1, by 0.25 eV in PBEsol. Its other charges were started only there, and on another site its levels may differ.", "VASP then ran HSE06 on three of the defect's structures and on the perfect cell, with the atoms held. Those are the states that were stable in r²SCAN or might become so, with any other spin that lay lowest in PBEsol but that neither of the two could hold, and the hybrid hasn't tested any other charge. The valence-band top is the perfect cell's highest level, moved by r²SCAN's step from its k-point to the true top, and the gap of 2.0 eV is HSE06's by our DFT code.", "The study in r²SCAN has these doubts. At a charge of 0 the electron settles on La, whose empty 4f levels r²SCAN puts too low, so that charge's energy and levels aren't settled. The hybrid ran only on its structures, so a level beside a charge of 0 isn't settled here either.", "As the Fermi level rises through the gap, the defect's charge seems to go from +1 to 0. (+1/0) isn't settled, and came out 1.80 eV above the valence-band top and 0.18 eV below the conduction-band bottom. No negative state was found to be stable in the gap (though the crossing (0/−1) lies only 0.16 eV inside the conduction band).", "Counting from the valence-band top, the study from r²SCAN's energies, in the same gap, has (+1/0) at 1.82 eV. Not all of that study's levels are settled.", "At a charge of +1, it has 6 P at 2.96 to 3.14 Å and 4 Al at 3.55 to 3.66 Å, where Sr had 6 P at 3.03 to 3.17 Å and 4 Al at 3.54 to 3.68 Å. At a charge of 0, with one unpaired electron and 55% of the atoms' spin on one La, it has 6 P at 2.99 to 3.15 Å and 4 Al at 3.54 to 3.68 Å, where Sr had 6 P at 3.03 to 3.17 Å and 4 Al at 3.54 to 3.68 Å.", "Where La has a partly filled d or f shell, its levels are less sure, since its structures and spins come from semilocal functionals, and a hybrid too can misplace such a shell. At a charge of −1 the extra electrons spread widely from each of the search's usual starting structures that settled in PBEsol, whose conduction band lies too low. So four distorted starting structures were relaxed again at a k-point where that band lies 0.19 eV higher. None gave a settled structure with those electrons localised in the gap. A DX centre isn't ruled out.", "The remaining notes are on the crystal's structure and ground state.", "Learned potentials relaxed some other structures of this formula and put them higher, and DFT didn't calculate them, so one may still be lower."]}, "run_times": {"this_property": ["Our DFT code, r²SCAN single point (18 atoms, 24 k-points): 9 s on 4 vCPUs (AMD EPYC).", "Our DFT code, HSE06 single point (18 atoms, 36 k-points): 84 s on 32 vCPUs (AMD EPYC).", "Our DFT code, r²SCAN single point with band energies (18 atoms, 50 k-points, bands at 4 k-points): 13 s on 4 vCPUs (AMD EPYC).", "Our DFT code, r²SCAN DFPT Γ-point phonons, permittivity and Born charges with their ground state (18 atoms, 32 k-points, further k-points of its own for the field's response): 81 s on 16 vCPUs (AMD EPYC).", "pydefect, finite-size charge corrections, 25 runs: 2 to 3 s each on 4 vCPUs, summing to 70 s.", "Its runs, timed or not, include those on the perfect crystal, and the semilocal search for the defect's structures."]}}